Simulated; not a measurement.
{"formula": "BaMn2V2O8", "space_group": "I4_1/acd", "property": "band gap", "method": {"name": "HSE06, without phonons or spin–orbit coupling", "program": "dft", "known_error": "In our tests on 44 magnetic insulators of 3d metals, HSE06 missed the measured gap, mostly an edge of absorption, by 0.7 eV on average, and was usually too wide."}, "notes": ["HSE06's band edges were sought on its k-mesh, at points where the ground state's bands lie at or near their edges, and where its own levels pointed to a narrower gap. So a place that symmetry doesn't fix is usually taken from those bands, and is only rough.", "Excitations within a partly filled d shell can absorb light far below this gap.", "Coordinates of k are in the reciprocal axes of the conventional cell.", "The remaining notes are on the crystal's structure and ground state.", "r²SCAN+U can choose the wrong magnetic order, or give one to a crystal that really has none."], "structure": {"origin_choice": 2, "cell": {"a": 12.613, "c": 8.651}, "sites": [["Ba", "8a", 0, 0.25, 0.375], ["Mn", "16f", 0.1688, 0.4188, 0.125], ["V", "16e", 0.0788, 0, 0.25], ["O", "32g", 0.0015, 0.0879, 0.657], ["O", "32g", 0.1554, 0.0722, 0.3796]], "relaxed_in": "r²SCAN+U (U = 1.7 eV on Mn and 1 eV on V)", "starting_structure": "a measured one from the Crystallography Open Database"}, "values": {"band_gap_eV": 3.49, "gap_type": "indirect", "valence_top_at": "near k = (0, 0, 0.55)", "conduction_bottom_at": "Γ", "least_direct_gap_eV": 3.54, "least_direct_gap_at": "near k = (0, 0, 0.65)", "sizes_of_the_largest_moments_within_atomic_spheres_μB": {"Mn": 4.17}}, "ground_state": {"method": "r²SCAN+U", "program": "dft", "energy_above_hull_meV_per_atom": 0, "band_gap_eV": 2.49, "magnetic_order": "antiferromagnetic"}, "run_times": {"this_property": ["HSE06 single point with band energies (52 atoms, 2×2×2 k-mesh, bands at 3 k-points, spin-polarised): 2.4 min on 32 vCPUs (AMD EPYC)."]}}